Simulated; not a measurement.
{"material": "amorphous SiO₂/largely crystalline HfO₂ with an oxide layer of 50% Li and 50% Sc", "family": "dipole layers between amorphous silica and largely crystalline hafnia", "design": {"dopant": "Sc", "codopant": "Li", "share": 50}, "added_cations_1e14_per_cm2": {"Li": 3.63, "Sc": 3.63}, "method": "Learned potentials made this structure. NEP89 quenched the two films, and PET-MAD relaxed them, and then, with every mass set to 25 u, melted the middle of the stack at 5000 K, held it at 3200 K for 4.5 ps, cooled it to 1400 K in 9 ps and then to 100 K, and relaxed it. r²SCAN at 500 eV (PAW, Γ point, dipole correction) then relaxed it for up to 12 steps, towards 0.12 eV/Å. Atoms tagged 0 stayed where the potentials put them, and those tagged 2 moved as one body. The undoped stacks' and crystalline oxides' values were calculated beforehand in the DFT code, with the same PAW files. A threshold shift is the vacuum step of a blank, which is the same stack with a layer of HfO₂, less this stack's.", "check_against_measurements": "This method missed its check: for six elements, differences between mean shifts were 0.32 V off, where 0.25 was allowed and predicting no change gives 0.44. That supports a large change's direction, and not its size. The other quantities are unchecked. No measured shift was compared for Li. Measured with Sc alone, in other stacks: −0.05 V for a whole film of its oxide, with fixed charge taken out (Adachi et al., ECS Transactions 11(4), 157, 2007).", "limits": "There is no silicon channel, gate metal or fixed charge, and the layer was put at the interface by hand. The potentials have no explicit long-range electrostatics. PET-MAD's energies favour large dipoles more than r²SCAN's do, so it probably exaggerates differences between layers. The slab's free faces can set its gap. The melt's height is fixed by an assumed volume for each oxide, which the added thickness mostly repeats.", "note": "This is one small glass. Its step scatters from glass to glass by 0.6 to 1.2 V, depending on the layer, so only the mean of many is a prediction. A state's shares are as the DFT code divides it among the atoms, and another division would give other shares.", "zero_of_the_shifts": "The blank only adds HfO₂ to HfO₂, which should shift nothing, yet its vacuum step lies 0.26 ± 0.05 V from that of the stack with no layer, for an unknown cause. So the zero of these shifts is unsure by about that much, and those from the blank were mostly more negative than the measured ones.", "threshold_shift_of_all_cells_V": {"mean": -0.654, "standard_error": 0.082, "cells": 128, "mean_from_the_stack_with_no_layer": -0.389}, "r2SCAN": {"vacuum_step_hafnia_less_silica_eV": -1.077, "slab_gap_eV": 4.491, "highest_filled_state_shares": {"O": 0.95, "Si": 0.0, "Hf": 0.05, "Li": 0.0, "Sc": 0.0}, "lowest_empty_state_shares": {"O": 0.39, "Si": 0.0, "Hf": 0.59, "Li": 0.0, "Sc": 0.01}, "threshold_shift_V": 0.343, "largest_force_left_eV_per_angstrom": 0.116, "dopants": {"Li": {"effective_coordination_number": 3.7, "oxygen_bond_angstrom": 1.943, "share_of_its_oxygens_on_Si": 0.29, "share_of_its_oxygens_on_Hf": 0.71}, "Sc": {"effective_coordination_number": 4.86, "oxygen_bond_angstrom": 2.076, "share_of_its_oxygens_on_Si": 0.59, "share_of_its_oxygens_on_Hf": 0.53}}, "Si_O_Si_bridges": 43, "oxygens_on_one_Si": 10, "O_O_bonds": 0}, "structure_from_the_learned_potentials": {"cell_angstrom": [10.5, 10.5, 28.0], "elements": "O O Si O O O O O O O Si O O O Si Si O O Si Si O O Si Si O O Si O Si Si O Si Si Si Si Si O Si Si O Si O Si O O O O O Si O O O O O O Si O O O O O O O Si O O Si O O O O O O Hf Hf Hf O O O Hf O O O O O Hf O O O Hf Hf Hf O O O Hf O O O O O Hf O O O O O O O Hf O O O O Hf O Hf O O Hf Hf O O O Hf O O O O O Hf O Hf Hf Hf Hf O Hf O O O Hf O Hf Li O O Sc Sc O Sc O Sc O O Li Li Li O O", "tags": "1010001011010010111101101000001110001111111110101111000010000010000101112211222121112211111212222121121221212212111112122111222222211112111222211111111111111111", "positions_angstrom": [[8.495, 8.88, 9.965], [10.096, 2.97, 6.052], [1.337, 9.577, 11.25], [10.276, 7.886, 8.175], [8.275, 9.634, 7.531], [0.673, 5.413, 7.293], [8.243, 4.526, 10.437], [6.567, 9.819, 5.386], [1.254, 6.301, 9.719], [1.333, 0.297, 12.279], [7.968, 6.648, 6.4], [4.768, 2.577, 13.093], [10.433, 0.871, 7.596], [6.603, 4.826, 8.393], [6.536, 7.285, 12.12], [10.237, 1.318, 6.041], [6.688, 4.252, 13.532], [9.1, 1.997, 10.519], [8.61, 1.553, 12.02], [2.349, 5.539, 10.643], [8.426, 7.992, 5.545], [3.415, 1.742, 10.995], [6.13, 3.25, 12.411], [3.906, 7.888, 7.951], [3.682, 6.435, 10.869], [9.047, 0.356, 5.417], [1.273, 0.52, 8.427], [5.052, 3.951, 6.571], [8.095, 9.594, 5.919], [8.754, 8.41, 8.483], [5.782, 3.912, 10.942], [3.998, 8.023, 10.909], [3.117, 2.574, 9.677], [2.573, 0.771, 5.887], [4.541, 2.48, 7.022], [5.128, 10.182, 6.052], [2.682, 8.711, 11.565], [0.621, 4.322, 12.566], [8.979, 8.949, 11.484], [8.077, 7.873, 12.272], [6.725, 4.921, 10.051], [6.443, 6.69, 13.611], [4.761, 2.246, 14.732], [2.803, 4.144, 10.007], [1.733, 5.491, 12.178], [2.347, 10.496, 7.323], [8.759, 10.422, 12.081], [4.578, 6.407, 7.802], [9.44, 3.515, 10.059], [1.487, 3.125, 13.276], [6.53, 6.378, 10.757], [0.152, 3.95, 11.046], [7.896, 7.128, 7.97], [5.435, 1.147, 6.734], [3.135, 2.264, 6.226], [9.962, 4.317, 7.014], [5.305, 8.318, 11.825], [4.354, 2.448, 8.628], [2.32, 7.533, 7.712], [6.473, 6.124, 6.043], [8.878, 5.3, 6.29], [1.109, 0.936, 5.206], [4.168, 8.544, 9.402], [0.96, 6.769, 8.187], [9.624, 3.639, 8.461], [4.681, 8.892, 6.937], [5.628, 5.337, 7.194], [1.769, 1.962, 8.99], [3.78, 10.468, 5.128], [0.056, 8.617, 11.638], [4.36, 3.684, 15.372], [1.162, 9.989, 9.679], [5.722, 5.638, 20.862], [6.977, 2.136, 22.443], [8.463, 4.064, 17.444], [5.458, 1.956, 18.695], [8.445, 5.64, 21.048], [5.722, 2.136, 20.861], [5.685, 0.387, 22.818], [7.658, 1.02, 16.277], [5.683, 7.392, 22.817], [1.724, 2.791, 16.279], [1.334, 7.991, 14.738], [0.791, 0.554, 15.178], [0.43, 3.888, 22.81], [9.561, 7.388, 21.336], [9.146, 2.503, 16.259], [10.015, 7.333, 19.077], [9.891, 5.522, 17.114], [2.704, 7.583, 16.155], [10.266, 9.094, 15.55], [6.979, 9.134, 22.443], [9.531, 0.384, 19.28], [3.197, 2.139, 21.057], [5.725, 9.133, 20.86], [9.559, 3.888, 21.335], [0.431, 0.387, 22.81], [4.428, 0.311, 19.31], [8.447, 9.137, 21.049], [7.594, 5.536, 18.551], [6.18, 1.644, 15.177], [4.309, 7.391, 21.348], [1.304, 9.119, 16.988], [8.126, 7.386, 22.866], [2.871, 3.888, 22.87], [9.024, 7.438, 15.361], [5.683, 3.89, 22.818], [9.72, 3.871, 19.103], [8.124, 3.888, 22.862], [1.722, 9.137, 22.443], [9.28, 9.053, 17.357], [0.429, 7.388, 22.81], [6.46, 0.2, 17.722], [8.722, 10.357, 15.102], [5.66, 5.891, 18.714], [7.045, 2.678, 17.753], [2.311, 0.801, 16.587], [0.473, 5.632, 20.854], [6.612, 7.733, 17.813], [1.723, 5.636, 22.442], [6.978, 5.638, 22.443], [4.443, 7.418, 19.246], [3.895, 2.038, 17.429], [1.457, 0.718, 18.395], [9.56, 0.389, 21.337], [3.194, 9.14, 21.057], [2.87, 0.388, 22.872], [3.195, 5.64, 21.056], [0.47, 2.136, 20.855], [8.126, 0.386, 22.865], [4.311, 0.389, 21.348], [3.749, 6.66, 14.751], [8.522, 7.136, 17.365], [0.244, 9.486, 18.747], [5.224, 9.156, 18.368], [4.311, 3.89, 21.346], [1.96, 3.909, 18.819], [3.225, 4.033, 17.261], [4.722, 5.536, 17.009], [0.472, 9.133, 20.855], [8.443, 2.137, 21.049], [1.724, 2.137, 22.442], [2.869, 7.388, 22.87], [0.627, 5.411, 18.712], [2.09, 2.134, 19.493], [4.706, 3.936, 19.079], [10.022, 4.807, 13.643], [5.369, 5.473, 15.006], [0.174, 2.532, 14.91], [3.539, 1.163, 14.749], [8.321, 5.834, 14.236], [3.895, 9.133, 16.893], [2.746, 1.628, 12.786], [9.52, 2.043, 13.242], [7.07, 1.962, 12.142], [10.309, 0.359, 13.371], [10.405, 2.002, 18.947], [2.306, 6.98, 13.413], [2.089, 6.018, 17.312], [7.491, 5.317, 15.949]]}, "structure_after_r2SCAN": {"cell_angstrom": [10.5, 10.5, 28.0], "elements": "O O Si O O O O O O O Si O O O Si Si O O Si Si O O Si Si O O Si O Si Si O Si Si Si Si Si O Si Si O Si O Si O O O O O Si O O O O O O Si O O O O O O O Si O O Si O O O O O O Hf Hf Hf O O O Hf O O O O O Hf O O O Hf Hf Hf O O O Hf O O O O O Hf O O O O O O O Hf O O O O Hf O Hf O O Hf Hf O O O Hf O O O O O Hf O Hf Hf Hf Hf O Hf O O O Hf O Hf Li O O Sc Sc O Sc O Sc O O Li Li Li O O", "tags": "1010001011010010111101101000001110001111111110101111000010000010000101112211222121112211111212222121121221212212111112122111222222211112111222211111111111111111", "positions_angstrom": [[8.41, 8.844, 9.951], [10.096, 2.97, 6.052], [1.245, 9.545, 11.215], [10.276, 7.886, 8.175], [8.275, 9.634, 7.531], [0.673, 5.413, 7.293], [8.205, 4.515, 10.444], [6.567, 9.819, 5.386], [1.237, 6.278, 9.711], [1.189, 0.272, 12.225], [7.968, 6.648, 6.4], [4.665, 2.517, 13.005], [10.433, 0.871, 7.596], [6.603, 4.826, 8.393], [6.446, 7.272, 12.088], [10.237, 1.318, 6.041], [6.608, 4.162, 13.444], [9.009, 1.976, 10.444], [8.512, 1.519, 11.936], [2.316, 5.507, 10.64], [8.426, 7.992, 5.545], [3.356, 1.667, 10.946], [6.032, 3.169, 12.328], [3.906, 7.888, 7.951], [3.63, 6.432, 10.878], [9.047, 0.356, 5.417], [1.273, 0.52, 8.427], [5.052, 3.951, 6.571], [8.095, 9.594, 5.919], [8.754, 8.41, 8.483], [5.722, 3.884, 10.878], [3.93, 8.023, 10.902], [3.103, 2.554, 9.66], [2.573, 0.771, 5.887], [4.541, 2.48, 7.022], [5.128, 10.182, 6.052], [2.604, 8.704, 11.54], [0.556, 4.274, 12.526], [8.903, 8.911, 11.461], [7.974, 7.875, 12.268], [6.689, 4.908, 10.043], [6.324, 6.612, 13.539], [4.671, 2.125, 14.629], [2.804, 4.119, 10.02], [1.676, 5.441, 12.155], [2.347, 10.496, 7.323], [8.697, 10.396, 12.002], [4.578, 6.407, 7.802], [9.39, 3.495, 10.04], [1.405, 3.069, 13.227], [6.474, 6.372, 10.725], [0.119, 3.899, 11.004], [7.896, 7.128, 7.97], [5.435, 1.147, 6.734], [3.135, 2.264, 6.226], [9.962, 4.317, 7.014], [5.234, 8.326, 11.813], [4.354, 2.448, 8.628], [2.32, 7.533, 7.712], [6.473, 6.124, 6.043], [8.878, 5.3, 6.29], [1.109, 0.936, 5.206], [4.141, 8.544, 9.402], [0.96, 6.769, 8.187], [9.624, 3.639, 8.461], [4.681, 8.892, 6.937], [5.628, 5.337, 7.194], [1.753, 1.975, 8.956], [3.78, 10.468, 5.128], [-0.021, 8.553, 11.58], [4.292, 3.552, 15.296], [1.116, 9.967, 9.646], [5.48, 5.518, 20.653], [6.734, 2.016, 22.235], [8.255, 3.943, 17.283], [5.271, 1.819, 18.507], [8.203, 5.52, 20.84], [5.48, 2.017, 20.653], [5.442, 0.267, 22.61], [7.545, 0.87, 16.155], [5.441, 7.273, 22.609], [1.6, 2.689, 16.138], [1.193, 7.884, 14.585], [0.664, 0.459, 15.061], [0.188, 3.769, 22.601], [9.319, 7.269, 21.128], [9.009, 2.362, 16.161], [9.779, 7.209, 18.877], [9.696, 5.381, 16.914], [2.542, 7.463, 15.996], [10.104, 8.966, 15.384], [6.737, 9.015, 22.235], [9.277, 0.264, 19.061], [2.955, 2.019, 20.849], [5.483, 9.014, 20.651], [9.317, 3.768, 21.127], [0.188, 0.268, 22.602], [4.21, 0.181, 19.108], [8.204, 9.018, 20.841], [7.389, 5.42, 18.38], [6.083, 1.484, 15.028], [4.067, 7.271, 21.139], [1.122, 8.96, 16.851], [7.884, 7.267, 22.658], [2.629, 3.769, 22.661], [8.87, 7.326, 15.192], [5.441, 3.771, 22.61], [9.502, 3.751, 18.916], [7.882, 3.769, 22.653], [1.479, 9.017, 22.234], [9.071, 8.95, 17.159], [0.187, 7.268, 22.602], [6.288, 0.07, 17.572], [8.602, 10.265, 14.911], [5.461, 5.797, 18.527], [6.843, 2.554, 17.549], [2.182, 0.635, 16.454], [0.23, 5.513, 20.645], [6.412, 7.614, 17.635], [1.481, 5.516, 22.233], [6.736, 5.519, 22.234], [4.211, 7.316, 19.04], [3.714, 1.9, 17.27], [1.233, 0.605, 18.213], [9.318, 0.269, 21.129], [2.952, 9.021, 20.849], [2.628, 0.269, 22.664], [2.953, 5.52, 20.847], [0.227, 2.017, 20.647], [7.884, 0.267, 22.656], [4.068, 0.269, 21.14], [3.598, 6.568, 14.582], [8.316, 7.008, 17.177], [0.015, 9.376, 18.558], [5.026, 9.046, 18.185], [4.069, 3.771, 21.138], [1.756, 3.8, 18.659], [3.046, 3.921, 17.118], [4.498, 5.488, 16.839], [0.229, 9.014, 20.647], [8.2, 2.018, 20.84], [1.481, 2.018, 22.233], [2.627, 7.269, 22.662], [0.42, 5.296, 18.512], [1.834, 2.03, 19.31], [4.503, 3.822, 18.866], [9.932, 4.763, 13.564], [5.215, 5.379, 14.877], [0.067, 2.455, 14.85], [3.433, 1.061, 14.635], [8.187, 5.713, 14.11], [3.696, 9.08, 16.704], [2.644, 1.557, 12.722], [9.403, 2.034, 13.151], [6.956, 1.877, 12.037], [10.164, 0.338, 13.334], [10.157, 1.873, 18.723], [2.187, 6.944, 13.286], [1.888, 5.892, 17.127], [7.305, 5.255, 15.824]]}, "run_times": ["melt and quench of 2 cells with the learned potential PET-MAD, 64 runs (160 atoms): 2,253 to 5,041 s each on 4 vCPUs (AMD EPYC, Intel Xeon).", "r²SCAN relaxation, 128 runs (160 atoms): 98 to 742 s each on 16 vCPUs (AMD EPYC, Intel Xeon).", "HSE06 single point, 4 runs (160 atoms): 437 to 565 s each on 16 vCPUs (AMD EPYC)."]}